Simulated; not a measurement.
{"formula": "SrLa2YFe", "space_group": "P4/mmm", "property": "relaxed structure and formation energy", "method": {"name": "r²SCAN", "program": "dft", "known_error": "On magnetic metals in our tests, it missed measured formation enthalpies by 0.08 eV per atom and volumes by 2% on average. Its competing phases and elements may have used any of our builds. Put on one zero, their energies agreed within 0.13 meV per atom in nine of ten, but about one magnetic run in fifty ended in another state."}, "notes": ["A learned potential took the relaxation's first steps, and DFT finished it. No distortion of lower symmetry was looked for, except any that an order of spins or orbitals brings, so the crystal may be unstable against one.", "The hull is built from a list of measured and predicted phases of these elements, in the same method. Most of those were relaxed by a learned potential and then loosely by DFT, which in a few left the potential's cell as it was.", "In our tests the cohesive energies of 22 transition metals missed by 0.4 eV per atom on average, and a compound carries its elements' errors in proportion.", "The states at the Fermi level are averaged over about 0.1 eV.", "Our list of phases has no other structure of this formula, so none was compared.", "r²SCAN puts the magnetic metals Cr, Fe and Co too low in energy beside many of their compounds, so one that has been made can seem unstable, most of all where that element is among its competing phases. In our tests, the formation energies of CoSb, Co₂P, Zr₂Co, HfCo₂, FeGe, FeSi and Cr₃Si lay about 0.1 to 0.2 eV per atom above measured ones, but those of Pt's alloys with Cr or Fe (CrPt₃, FePt, FePt₃ and Fe₃Pt) lay about as far below.", "r²SCAN can give a metal moments that are too large, or that the real one lacks, and can choose the wrong order."], "structure": {"cell": {"a": 5.567, "c": 5.718}, "sites": [["Sr", "1a", 0, 0, 0], ["La", "2e", 0, 0.5, 0.5], ["Y", "1c", 0.5, 0.5, 0], ["Fe", "1d", 0.5, 0.5, 0.5]], "relaxed_in": "r²SCAN", "before_relaxation": {"source": "a calculated one from the Alexandria database", "space_group": "P4/mmm", "cell": {"a": 5.453, "c": 5.663}, "sites": [["Sr", "1a", 0, 0, 0], ["La", "2e", 0, 0.5, 0.5], ["Y", "1c", 0.5, 0.5, 0], ["Fe", "1d", 0.5, 0.5, 0.5]]}}, "values": {"formation_energy_eV_per_atom": 0.183, "energy_above_hull_meV_per_atom": 188, "cohesive_energy_eV_per_atom": 3.51, "band_gap_eV": 0.0, "states_at_fermi_level_per_eV_per_atom": 0.75, "unenhanced_sommerfeld_coefficient_mJ_per_K2_per_mol_of_atoms": 1.76, "density_g_per_cm3": 4.78, "volume_Å3_per_atom": 35.44, "magnetic_order": "antiferromagnetic", "kind_of_order_is_decided_in_this_method": true, "net_moment_μB_per_formula_unit": 0.0, "dimensions_of_bonding": 3, "is_polar": false, "nearest_neighbours_Å": {"La–Fe": 2.78, "Y–Fe": 2.86, "Sr–Y": 3.94}, "neighbours": {"Sr": "4 Y at 3.94 Å and 8 La at 3.99 Å [cuboctahedron]", "La": "2 Fe at 2.78 Å (180° apart), 4 La at 3.94 Å, 4 Sr at 3.99 Å and 4 Y at 3.99 Å", "Y": "2 Fe at 2.86 Å (180° apart) and 4 Sr at 3.94 Å", "Fe": "4 La at 2.78 Å and 2 Y at 2.86 Å"}, "lowest_mixture_of_other_formulas": [{"formula": "La", "share_of_atoms": 0.4}, {"formula": "Y6Fe23", "space_group": "Fm-3m", "share_of_atoms": 0.252, "formation_energy_eV_per_atom": -0.017, "structure_is_from": "the Materials Project"}, {"formula": "Sr", "share_of_atoms": 0.2}, {"formula": "Y", "share_of_atoms": 0.148}], "energy_above_that_mixture_meV_per_atom": 188}, "notes_on_the_results": {"notes": ["The formation energy is relative to fcc Sr (ferromagnetic in r²SCAN, unlike the real metal; the moments lower that metal by about 8 meV per Sr atom), double hcp La, hcp Y (ferromagnetic in r²SCAN, unlike the real metal; the moments lower that metal by about 40 meV per Y atom) and ferromagnetic bcc Fe."]}, "run_times": {"relaxation_and_ground_state": ["The learned potential PET-OMat, first guess at the structure, which DFT may not use (5 atoms): 7 s on 4 vCPUs (AMD EPYC).", "r²SCAN single point, 16 runs: from 9 s (5 atoms, 192 k-points, light settings) to 53 s (10 atoms, 128 k-points, spin-polarised, light settings) on 4 vCPUs (Intel Xeon), summing to 7.1 min.", "r²SCAN relaxation, 4 runs (spin-polarised): from 14 s (5 atoms, 250 k-points, 5 steps) to 31 s (10 atoms, 250 k-points, 2 steps) on 16 vCPUs (Intel Xeon), summing to 96 s.", "r²SCAN single point with band energies (10 atoms, 250 k-points, bands at 88 k-points, spin-polarised): 46 s on 16 vCPUs (Intel Xeon).", "Together these used 67 vCPU-minutes."]}}